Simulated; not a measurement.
{"material": "amorphous Si₈₉B₁₁ oxynitride with 72% N", "family": "silicate glasses and oxynitrides", "design": {"base": "Si", "second": "B", "second_percent": 11, "third": null, "third_percent": 0, "fourth": null, "fourth_percent": 0, "nitrogen": 72}, "nominal_atomic_percent": {"B": 4.53, "N": 42.37, "O": 16.48, "Si": 36.62}, "method": "One cell of this glass, which learned potentials quenched from the melt and DFT then relaxed. One cell's values scatter about the glass's. Springs kept the hot anions from pairing. So fast a quench leaves more disorder than a real glass has, and the composition may really crystallise or unmix. VASP then calculated the cells in r²SCAN+rVV10 at one k-point, without spin. A cell counts as relaxed if no force is over 0.15 eV/Å. A learned potential proposes how the ions follow a strain or a field, and directions in which it slides are pinned. That can leave one cell's modulus a fifth too high. The moduli are Voigt's averages, an upper bound. Neighbours are counted within 1.32 times the cation's usual distance to its three nearest anions, and their means are over the cations. The mean bond length averages each kind of bond's median. The formation energy is from the elements' crystals and molecules, whose runs had their own cutoff and k-meshes, with no correction. The electrons' responses are plain r²SCAN's. The spectrum is of independent electrons on a finer mesh, with the empty bands raised by HSE06's shift. Tauc's line is fitted where α is 30,000 to 200,000 per cm, and no gap is given where it ends well below the cells' lowest transitions. The index is at 633 nm, from ε∞ in a finite field, with that spectrum's dispersion.", "check_against_measurements": {"summary": "Against measurements on dense films and bulk glasses of oxides and oxynitrides, this method's mean error, and its root-mean-square error in a change, were: density 1% low and 5% (45 cases); Young's modulus 18% low and 21% (29 cases); index 1% high and 3% (34 cases); dielectric constant κ 3% low and 37% (76 cases); Tauc gap 13% low and 23% (31 cases, and 1 with no value). Over amorphous materials of all sorts, they were 1% high and 2% for 50 bond lengths, and 1% high and 13% for 53 coordination numbers. No formation energy or thermal conductivity was compared.", "properties": {"density": {"bar": "met", "least_change_taken_as_resolved": "12%"}, "Young's modulus": {"bar": "missed, with an error in a change of 21% (23% among films), against a bar of 11% and 64% for predicting no change", "least_change_taken_as_resolved": "26%"}, "refractive index": {"bar": "missed, with an error in a change of 4.1% among films, against a bar of 3.5% and 19% for predicting no change", "least_change_taken_as_resolved": "7%"}, "dielectric constant κ": {"bar": "missed, with an error in a change of 37% (45% among films), against a bar of 15% and 90% for predicting no change", "least_change_taken_as_resolved": "45%"}, "Tauc gap": {"bar": "missed, with an error in a change of 23%, against a bar of 9% and 39% for predicting no change", "least_change_taken_as_resolved": "26%"}, "mean bond length": {"bar": "missed, with an error in a change of 2.7% among films, against a bar of 2% and 22% for predicting no change", "least_change_taken_as_resolved": "4%"}, "mean coordination number": {"bar": "missed, with an error in a change of 13% (15% among films), against a bar of 10% and 69% for predicting no change", "least_change_taken_as_resolved": "17%"}}}, "atoms_in_the_cell": {"B": 4, "N": 42, "O": 17, "Si": 37}, "density_g_per_cm3": 2.932, "youngs_modulus_gpa": 197.834, "mean_coordination": 3.927, "mean_bond_length_angstrom": 1.699, "formation_energy_ev_per_atom": -1.526, "static_dielectric_constant": 7.715, "refractive_index": 1.913, "tauc_gap_ev": 4.651, "bulk_modulus_gpa": 119.937, "shear_modulus_gpa": 80.743, "electronic_dielectric_constant": 3.572, "hse06_gap_between_levels_at_gamma_ev": 4.053, "failures": [], "structure_from_the_learned_potential": {"cubic_cell_side_angstrom": 10.335, "positions_angstrom": {"B": [[3.137, 0.074, 6.739], [9.654, 2.717, 9.974], [2.524, 5.744, 7.786], [7.817, 9.165, 0.605]], "N": [[1.958, 7.893, 9.89], [8.265, 0.187, 7.809], [8.232, 2.011, 3.254], [7.724, 7.587, 7.212], [10.179, 7.232, 2.35], [1.928, 0.719, 6.166], [2.496, 6.018, 6.335], [5.801, 8.972, 8.221], [9.389, 6.179, 9.917], [9.564, 4.695, 2.491], [4.911, 3.614, 9.41], [2.505, 2.602, 0.406], [3.475, 0.557, 2.234], [4.317, 5.312, 4.253], [4.198, 9.333, 0.294], [8.818, 2.742, 0.839], [5.176, 7.329, 6.115], [1.783, 5.52, 1.132], [4.892, 5.613, 1.21], [1.323, 5.543, 8.557], [0.88, 2.581, 2.26], [9.235, 5.194, 7.143], [2.56, 8.129, 2.233], [3.557, 5.894, 8.904], [7.89, 8.404, 9.754], [4.648, 1.138, 9.548], [5.419, 9.398, 3.968], [6.214, 1.335, 1.561], [7.653, 6.273, 1.168], [3.038, 9.715, 8.024], [6.351, 6.889, 3.442], [7.141, 0.646, 5.363], [8.306, 9.173, 3.713], [6.209, 4.106, 2.707], [1.344, 10.263, 0.767], [9.123, 6.545, 4.736], [6.269, 6.188, 8.99], [1.505, 5.846, 3.968], [3.01, 8.453, 4.814], [8.674, 0.005, 0.67], [0.48, 8.573, 4.901], [4.419, 0.039, 6.032]], "O": [[3.188, 3.734, 2.615], [6.843, 8.878, 1.564], [5.377, 1.983, 4.02], [8.341, 2.689, 6.583], [9.843, 3.76, 9.197], [2.577, 3.434, 5.418], [0.204, 9.514, 8.864], [0.548, 2.945, 6.994], [9.953, 3.953, 4.874], [2.909, 2.504, 7.904], [1.586, 0.111, 3.552], [6.897, 5.467, 5.745], [6.065, 1.993, 7.346], [9.845, 0.781, 4.947], [7.263, 1.949, 9.533], [10.315, 1.602, 9.606], [1.289, 8.002, 7.146]], "Si": [[5.681, 6.179, 4.9], [1.752, 7.531, 5.64], [6.422, 5.767, 2.095], [4.743, 0.522, 1.02], [4.568, 8.741, 5.382], [9.326, 6.01, 1.357], [1.951, 1.292, 1.616], [2.15, 6.206, 9.892], [9.498, 2.954, 2.366], [10.085, 5.314, 4.016], [6.525, 2.44, 2.928], [3.509, 2.554, 9.404], [5.862, 2.295, 8.902], [2.545, 8.96, 0.729], [1.958, 3.785, 1.534], [4.525, 4.596, 2.663], [9.568, 3.655, 6.423], [4.494, 9.732, 8.972], [6.738, 8.571, 3.166], [2.889, 9.444, 3.3], [2.774, 5.013, 4.993], [7.538, 1.317, 6.886], [0.874, 10.27, 5.022], [1.532, 6.747, 2.434], [9.556, 7.995, 3.9], [6.032, 7.365, 7.636], [1.595, 8.808, 8.47], [10.007, 5.257, 8.658], [7.715, 6.721, 9.854], [1.979, 2.414, 6.564], [8.278, 6.291, 6.237], [8.406, 0.539, 4.248], [7.733, 1.449, 0.672], [4.946, 5.329, 9.745], [10.219, 0.094, 10.156], [5.544, 0.604, 4.867], [7.636, 9.092, 8.177]]}}, "structure_relaxed_by_dft": {"cubic_cell_side_angstrom": 10.324, "positions_angstrom": {"B": [[3.135, 0.074, 6.739], [9.634, 2.721, 9.957], [2.521, 5.736, 7.768], [7.803, 9.158, 0.605]], "N": [[1.948, 7.875, 9.879], [8.259, 0.209, 7.816], [8.222, 2.012, 3.251], [7.716, 7.595, 7.183], [10.176, 7.222, 2.345], [1.932, 0.718, 6.155], [2.484, 6.028, 6.321], [5.802, 8.96, 8.211], [9.387, 6.179, 9.905], [9.559, 4.697, 2.482], [4.899, 3.607, 9.403], [2.513, 2.571, 0.423], [3.473, 0.529, 2.235], [4.313, 5.303, 4.252], [4.188, 9.318, 0.29], [8.815, 2.747, 0.843], [5.168, 7.315, 6.111], [1.791, 5.496, 1.124], [4.89, 5.589, 1.199], [1.329, 5.512, 8.545], [0.875, 2.572, 2.269], [9.237, 5.2, 7.118], [2.562, 8.105, 2.238], [3.564, 5.893, 8.882], [7.884, 8.399, 9.744], [4.655, 1.127, 9.535], [5.42, 9.398, 3.972], [6.201, 1.341, 1.571], [7.647, 6.264, 1.166], [3.027, 9.694, 8.015], [6.338, 6.889, 3.44], [7.14, 0.642, 5.36], [8.298, 9.169, 3.702], [6.204, 4.108, 2.714], [1.332, 10.239, 0.777], [9.118, 6.546, 4.718], [6.275, 6.172, 8.972], [1.507, 5.813, 3.946], [3.011, 8.466, 4.82], [8.656, 0.01, 0.67], [0.49, 8.569, 4.883], [4.421, 0.045, 6.045]], "O": [[3.191, 3.718, 2.624], [6.815, 8.877, 1.561], [5.366, 1.99, 4.028], [8.321, 2.701, 6.568], [9.781, 3.755, 9.152], [2.578, 3.439, 5.426], [0.188, 9.498, 8.86], [0.544, 2.933, 6.985], [9.94, 3.948, 4.861], [2.905, 2.489, 7.905], [1.582, 0.12, 3.53], [6.894, 5.461, 5.735], [6.051, 1.999, 7.327], [9.838, 0.79, 4.936], [7.247, 1.971, 9.533], [10.316, 1.611, 9.606], [1.256, 7.993, 7.144]], "Si": [[5.673, 6.171, 4.894], [1.755, 7.547, 5.646], [6.415, 5.768, 2.095], [4.74, 0.512, 1.027], [4.572, 8.741, 5.389], [9.319, 6.008, 1.354], [1.938, 1.262, 1.66], [2.154, 6.19, 9.876], [9.487, 2.958, 2.371], [10.083, 5.311, 4.004], [6.52, 2.446, 2.94], [3.506, 2.538, 9.405], [5.85, 2.297, 8.886], [2.54, 8.938, 0.731], [1.963, 3.763, 1.536], [4.519, 4.591, 2.665], [9.559, 3.654, 6.414], [4.486, 9.71, 8.958], [6.726, 8.567, 3.165], [2.894, 9.424, 3.298], [2.767, 5.014, 4.984], [7.529, 1.324, 6.877], [0.878, 10.268, 5.012], [1.539, 6.725, 2.425], [9.554, 7.993, 3.883], [6.026, 7.352, 7.624], [1.583, 8.798, 8.465], [9.998, 5.253, 8.641], [7.707, 6.714, 9.843], [1.978, 2.407, 6.561], [8.276, 6.294, 6.217], [8.398, 0.545, 4.24], [7.722, 1.46, 0.682], [4.948, 5.321, 9.731], [10.205, 0.098, 10.148], [5.537, 0.613, 4.878], [7.642, 9.09, 8.163]]}}, "run_times": ["melt and quench on the learned potential PET-MAD-S 1.6 (with VASP's single points, to correct its pressure), 6 runs (100 to 104 atoms): 3,105 to 5,022 s each on 4 vCPUs (AMD EPYC).", "r²SCAN+rVV10 relaxation in VASP, 6 runs (100 to 104 atoms): 158 to 991 s each on 16 vCPUs (AMD EPYC, Intel Xeon).", "r²SCAN response to a field in VASP, 4 runs (100 to 104 atoms): 593 to 743 s each on 16 vCPUs (AMD EPYC, Intel Xeon).", "r²SCAN+rVV10 force constants in VASP, 4 runs (100 to 104 atoms): 386 to 698 s each on 16 vCPUs (AMD EPYC, Intel Xeon).", "r²SCAN+rVV10 elastic constants in VASP, 6 runs (100 to 104 atoms): 490 to 3,667 s each on 16 vCPUs (AMD EPYC, Intel Xeon).", "HSE06 levels in VASP, 4 runs (100 to 104 atoms): 64 to 141 s each on 16 vCPUs (AMD EPYC, Intel Xeon).", "r²SCAN optical spectrum in VASP, 4 runs (100 to 104 atoms): 410 to 763 s each on 16 vCPUs (AMD EPYC)."]}